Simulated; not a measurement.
{"formula": "La2Ni3Ga6", "space_group": "P-62m", "property": "electric field gradients and quadrupole couplings", "method": {"name": "r²SCAN", "program": "our DFT code", "known_error": "In our tests on 74 crystals, 83 quadrupole couplings of various elements lay typically 10% from the measured ones, and within 25% four times in five, though small ones can be far off."}, "notes": ["The gradients are for atoms at rest. Vzz is the tensor's principal value of largest size. A coupling is the size of eQVzz/h, for the isotope's tabulated quadrupole moment Q (Stone, IAEA, INDC(NDS)-0833, 2021). A site's number counts its element's sites in the structure's order.", "The gradient at Ni is less sure than the known error says. In our repeats of gradients over 0.3 × 10²¹ V/m² that passed our other checks, our DFT code's and VASP's sizes differed by over a quarter at 17 of 48 sites of Ni and 12 of 44 of Ir, against 4% of all others."], "caution": "Some of these results are doubtful; see the notes after them.", "values": {"sites": {"La": {"Vzz_1e21_V_per_m2": -4.71, "asymmetry": 0.0, "isotope": "139La", "quadrupole_coupling_size_MHz": 23.4, "highest_NQR_line_MHz": 5.02}, "Ni": {"Vzz_1e21_V_per_m2": -1.48, "asymmetry": 0.07, "isotope": "61Ni", "quadrupole_coupling_size_MHz": 5.79, "highest_NQR_line_MHz": 2.9}, "Ga1": {"Vzz_1e21_V_per_m2": 5.89, "asymmetry": 0.6, "Vzz_axis": "at right angles to c", "isotope": "69Ga", "quadrupole_coupling_size_MHz": 24.3, "highest_NQR_line_MHz": 12.9}, "Ga2": {"Vzz_1e21_V_per_m2": 8.58, "asymmetry": 0.85, "Vzz_axis": "along c", "isotope": "69Ga", "quadrupole_coupling_size_MHz": 35.5, "highest_NQR_line_MHz": 19.8}}}, "structure": {"cell": {"a": 7.522, "c": 4.105}, "sites": [["La", "2c", "1/3", "2/3", 0], ["Ni", "3g", 0.3621, 0, 0.5], ["Ga", "3f", 0.1972, 0, 0], ["Ga", "3g", 0.6937, 0, 0.5]], "relaxed_in": "r²SCAN", "starting_structure": "a calculated one from the Alexandria database"}, "ground_state": {"method": "r²SCAN", "program": "our DFT code", "energy_above_hull_meV_per_atom": 119, "magnetic_order": "none"}, "notes_on_the_results": {"notes": ["By Löwdin's projections, Ga1's p orbital along the axis of Vzz holds 0.69 electrons, and the two across it 0.78 each on average; Ga2's p orbital along the axis of Vzz holds 0.60 electrons, and the two across it 0.79 each on average. These counts move charge from anions to cations, so they compare only between sites with like neighbours, and to about 0.03 electron. In our tests an imbalance of under 0.2 electron followed the gradient poorly.", "At La and Ni, a coarser mesh of k-points may change the gradient by up to a quarter, or by 0.04 × 10²¹ V/m² where it is small.", "Where the asymmetry is near 1, Vzz's sign and axis say little."]}, "run_times": {"this_property": ["Our DFT code, r²SCAN single point with electric field gradients (11 atoms, 1,296 k-points): 22 s on 16 vCPUs (AMD EPYC).", "Our DFT code, r²SCAN single point with electric field gradients (11 atoms, 588 k-points): 40 s on 4 vCPUs (AMD EPYC).", "Our DFT code, r²SCAN single point (11 atoms, 588 k-points): 49 s on 4 vCPUs (AMD EPYC).", "Together these used 12 vCPU-minutes."]}}